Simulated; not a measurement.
{"material": "amorphous Si₄₃N₃₁H₂₆ at 2.495 g/cm³", "nominal_atomic_percent": {"H": 26.0, "N": 31.0, "Si": 43.0}, "how_its_cells_were_made": "Learned potentials (NEPs) cooled 6 melts of about 123 atoms (starting temperature 3400 to 3800 K) at 7.4 to 120 K/ps, at the stated density. Of several coolings of each, the amorphous one of lowest energy was annealed by the learned potential PET-MAD. The amorphous ones were 5 from NEP89 and 1 from the NEP fitted to PBEsol. VASP, in r²SCAN+rVV10 without spin, then relaxed each glass's atoms at 0 K. Springs hindered gas molecules from forming while it was hot. The density is an input. So fast a quench leaves far more dangling bonds than a real film has, and the composition may really crystallise or unmix.", "cells": 6, "density": {"method": "It's an input.", "g_per_cm3": 2.49}, "pressure": {"method": "The static pressure at that density, in r²SCAN+rVV10 by our DFT code.", "known_error": "It was within 1.5 GPa of VASP's in 19 films. It depends on the quench, and isn't a prediction of a deposited film's stress.", "gpa": 3.0}, "thermal_conductivity": {"method": "Calculated by the harmonic theory of Allen and Feldman, in r²SCAN+rVV10 without spin, by our plane-wave PAW DFT code. That relaxed each cell's atoms again at its volume, to 0.003 eV/Å, and found its force constants by perturbation theory, at 500 eV and the k-point (¼, ¼, ¼). They were interpolated to 4×4×4 wavevectors, with the long-ranged forces of the Born charges. Those forces are left out in cell 4, where the filled and empty levels at that k-point, which may be a defect's, lie within 0.5 eV, and the levels there are smeared by 0.05 eV. A mode's diffusivity sums its couplings to the others by the heat flux, and we gave that sum's delta function a Gaussian's standard deviation of 1.5 to 1.6 meV, which is four spacings of the lower half of the modes. The modes have Bose–Einstein statistics, and the structure is frozen at every temperature. Anharmonicity, the long free paths of sound waves, any electrons' heat and a film's interfaces are left out.", "known_error": "It failed its check, and can read far too low. For 17 films of silicon nitride, silicon and carbon at room temperature, it gave a median 0.7 of the measured value, and 0.4 to 1.0 for eight in ten. It told them apart no better than one constant does. Hydrogenated silicon came out at a third of the measured value, and a bulk diamond-like carbon at under a tenth. Three carbon films read 0.8 to 1.5 at room temperature, and 0.4 to 0.9 at 100 K.", "numerical_tests": "In tests on ten networks' cells, more k-points moved the value at 300 K by 1% or less, and the Born charges' forces by up to 3%. Twice the atoms raised silicon's by 11%. VASP's force constants, with our own sum, agreed within about 1% in one cell.", "cautions": ["Some of these results are doubtful; see the notes after them."], "at_300_k_w_per_m_k": 0.873, "its_standard_error_over_the_cells": 0.02, "by_cell_at_300_k_w_per_m_k": {"1": 0.886, "2": 0.877, "3": 0.86, "4": 0.805, "5": 0.937, "6": 0.872}, "thermal_diffusivity_at_300_k_mm2_per_s": 0.441, "by_temperature_w_per_m_k": {"100 K": 0.396, "150 K": 0.58, "200 K": 0.71, "250 K": 0.804, "300 K": 0.873, "400 K": 0.965, "500 K": 1.02, "600 K": 1.06}, "notes_on_the_results": {"cautions": ["In cells 1, 2, 3, 5 and 6, halving or doubling the Gaussian changes the value at 100 K by 11 to 16%."]}}, "minimum_thermal_conductivity": {"method": "Cahill and Pohl's formula, for comparison, with the speeds of sound from Voigt's averages of VASP's r²SCAN+rVV10 elastic constants. For those a learned potential proposed how the ions follow a strain.", "known_error": "For 17 films, the value at 300 K was a median 0.75 of the measured one, and 0.55 to 1.5 for eight in ten. It told them apart no better than one constant does.", "longitudinal_and_transverse_speeds_km_per_s": [8.37, 4.79], "at_300_k_w_per_m_k": 1.5, "at_high_temperature_w_per_m_k": 2.0}, "thermodynamics": {"method": "Our harmonic sums over the same r²SCAN+rVV10 modes of our DFT code, at constant volume.", "known_error": "They weren't checked against measurements. They leave out anharmonicity, expansion, the glass transition and the configurational entropy.", "heat_capacity_j_per_g_k": {"100 K": 0.224, "150 K": 0.392, "200 K": 0.545, "250 K": 0.679, "300 K": 0.793, "400 K": 0.966, "500 K": 1.08, "600 K": 1.17}, "vibrational_entropy_at_300_k_j_per_k_and_mole_of_atoms": 10.7, "zero_point_energy_mev_per_atom": 133.0}, "vibrations": {"method": "Our sums over the same harmonic r²SCAN+rVV10 modes and Allen–Feldman diffusivities of our DFT code, with the cells pooled. A participation ratio is 1 where all atoms share a mode's energy equally.", "known_error": "They weren't checked against measurements. In four cells of various glasses, VASP's wavenumbers agreed within about 5 cm⁻¹ (root mean square). So small a cell describes the lowest band poorly, and overstates a localised mode's participation ratio.", "columns": ["per cent of the modes", "their mean diffusivity in mm²/s", "per cent of the conductivity at 300 K", "their mean participation ratio at Γ", "per cent of the infrared intensity at Γ, by the Born charges of cells 1, 2, 3, 5 and 6"], "by_wavenumber_per_cm": {"0 to 200": [11.1, 0.852, 39.1, 0.3, 0.7], "200 to 400": [22.3, 0.496, 40.1, 0.38, 3.2], "400 to 600": [17.8, 0.273, 13.6, 0.3, 8.8], "600 to 800": [14.2, 0.13, 3.5, 0.16, 20.1], "800 to 1000": [19.8, 0.15, 3.2, 0.19, 47.8], "1000 to 1200": [5.7, 0.113, 0.5, 0.1, 7.7], "1200 to 1400": [0.4, 0.005, 0.0, 0.01, 0.5], "1400 to 1600": [0.2, 0.016, 0.0, 0.01, 1.3], "1600 to 1800": [0.1, 0.003, 0.0, 0.01, 0.3], "1800 to 2000": [0.1, 0.004, 0.0, 0.01, 0.5], "2000 to 2200": [2.4, 0.003, 0.0, 0.01, 4.1], "2200 to 2400": [5.0, 0.002, 0.0, 0.01, 3.2], "2400 to 2600": [0.1, 0.0, 0.0, 0.01, 0.1], "3200 to 3400": [0.3, 0.001, 0.0, 0.01, 0.8], "3400 to 3600": [0.5, 0.0, 0.0, 0.01, 0.5]}}, "dielectric_response": {"method": "Perturbation theory in r²SCAN+rVV10 by our DFT code, on a shifted 2×2×2 mesh, with the ions' part from the harmonic modes at Γ. One soft mode can dominate that part in a cell, so these are medians over cells 1, 2, 3, 5 and 6.", "known_error": "These weren't checked against measurements, and defect levels in a quenched cell's gap can inflate them. In 16 cells the electronic constant was a median 7% above that of a method in VASP, and the static one 11%.", "electronic_dielectric_constant": 6.38, "static_dielectric_constant": 11.2, "mean_born_charges_e": {"H": -0.46, "N": -2.78, "Si": 2.26}}, "run_times": ["r²SCAN+rVV10 relaxation, perturbation theory with a field and Allen–Feldman sums in our DFT code, 5 runs (122 to 123 atoms): 820 to 951 s each on 16 vCPUs (AMD EPYC).", "r²SCAN+rVV10 relaxation, perturbation theory and Allen–Feldman sums in our DFT code (123 atoms): 861 s on 16 vCPUs (AMD EPYC)."]}